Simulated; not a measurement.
{"formula": "Mg(OH)2", "space_group": "P-3m1", "property": "electric field gradients and quadrupole couplings", "method": {"name": "r²SCAN+rVV10", "program": "dft", "known_error": "In our tests on 74 crystals, 83 quadrupole couplings of various elements lay typically 10% from the measured ones, and within 25% four times in five, though small ones can be far off."}, "notes": ["The gradients are for atoms at rest. Vzz is the tensor's principal value of largest size. A coupling is the size of eQVzz/h, for the isotope's tabulated quadrupole moment Q (Stone, IAEA, INDC(NDS)-0833, 2021).", "Our tests had no ²H. Where water or a CH₃, NH₃ or NH₄ group turns, a measured coupling is an average, and can be far smaller.", "The remaining notes are on the crystal's structure and ground state.", "The gap in r²SCAN+rVV10 is typically 20 to 30% too narrow, by our tests."], "caution": "The crystal's structure or ground state is in some doubt; see the notes after the results.", "values": {"sites": {"Mg": {"Vzz_1e21_V_per_m2": 0.57, "asymmetry": 0.0, "Vzz_axis": "along c", "isotope": "25Mg", "quadrupole_coupling_size_MHz": 2.72, "highest_NQR_line_MHz": 0.817}, "O": {"Vzz_1e21_V_per_m2": 12.8, "asymmetry": 0.0, "isotope": "17O", "quadrupole_coupling_size_MHz": 7.94, "highest_NQR_line_MHz": 2.38}, "H": {"Vzz_1e21_V_per_m2": 4.42, "asymmetry": 0.0, "isotope": "2H", "quadrupole_coupling_size_MHz": 0.305, "highest_NQR_line_MHz": 0.229}}}, "structure": {"cell": {"a": 3.134, "c": 4.612}, "sites": [["Mg", "1a", 0, 0, 0], ["O", "2d", "1/3", "2/3", 0.2249], ["H", "2d", "1/3", "2/3", 0.4333]], "relaxed_in": "r²SCAN+rVV10", "starting_structure": "a measured one from the Crystallography Open Database"}, "measured": ["The measured quadrupole coupling of its Mg atoms is 3.09 MHz, for ²⁵Mg, by nuclear magnetic resonance (quoted by Zhou et al., ACS Earth and Space Chemistry, 2017)."], "ground_state": {"method": "r²SCAN+rVV10", "program": "dft", "energy_above_hull_meV_per_atom": 0, "magnetic_order": "none"}, "notes_on_the_results": {"notes": ["The remaining notes are on the crystal's structure and ground state.", "Learned potentials relaxed some other structures of this formula and put them higher, and DFT didn't calculate them, so one may still be lower."]}, "run_times": {"this_property": ["r²SCAN+rVV10 single point with electric field gradients (5 atoms, 1,176 k-points): 4 s on 4 vCPUs (AMD EPYC)."]}}